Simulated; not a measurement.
{"formula": "Y2ZrSe5", "space_group": "Cmcm", "property": "relaxed structure and formation energy", "method": {"name": "r²SCAN+rVV10", "program": "dft"}, "notes": ["A learned potential took the relaxation's first steps, and DFT finished it. No distortion of lower symmetry was looked for, except any that an order of spins or orbitals brings, so the crystal may be unstable against one.", "The hull is built from a list of measured and predicted phases of these elements, in the same method. Most of those were relaxed by a learned potential and then loosely by DFT, which in a few left the potential's cell as it was.", "In our tests the cohesive energies of 22 transition metals missed by 0.4 eV per atom on average, and a compound carries its elements' errors in proportion.", "A label such as Se1 counts that element's sites, in the structure's order.", "The formation energy is relative to hcp Y (ferromagnetic in r²SCAN+rVV10, unlike the real metal; the moments lower that metal by about 40 meV per Y atom), ω-Zr (lower in r²SCAN+rVV10 than its usual form) and trigonal Se.", "The gap in r²SCAN+rVV10 is typically 20 to 30% too narrow, by our tests."], "values": {"formation_energy_eV_per_atom": -1.839, "energy_above_hull_meV_per_atom": 119, "cohesive_energy_eV_per_atom": 5.36, "band_gap_eV": 1.39, "gap_is_direct": false, "least_direct_gap_eV": 1.51, "density_g_per_cm3": 4.55, "volume_Å3_per_atom": 30.27, "magnetic_order": "none", "dimensions_of_bonding": 3, "is_polar": false, "nearest_neighbours_Å": {"Zr–Se": 2.58, "Y–Se": 2.77}, "neighbours": {"Y": "6 Se at 2.77 to 2.94 Å [YSe₆ octahedron, angles 79 to 104°]", "Zr": "6 Se (2 at 2.58, 2 at 2.77 and 2 at 2.79 Å) [ZrSe₆ octahedron, angles 81 to 108°]", "Se1": "2 Zr at 2.79 Å and 2 Y at 2.94 Å", "Se2": "1 Zr at 2.58 Å and 2 Y at 2.77 and 2.78 Å", "Se3": "1 Zr at 2.77 Å and 3 Y (2 at 2.79 and 1 at 2.93 Å)"}, "lowest_mixture_of_other_formulas": [{"formula": "Y2Se3", "space_group": "Fddd", "share_of_atoms": 0.625, "formation_energy_eV_per_atom": -2.192, "structure_is_from": "the Materials Project"}, {"formula": "ZrSe2", "space_group": "P-3m1", "share_of_atoms": 0.375, "formation_energy_eV_per_atom": -1.57, "structure_is_from": "the Materials Project"}], "energy_above_that_mixture_meV_per_atom": 119}, "structure": {"cell": {"a": 5.485, "b": 13.368, "c": 13.211}, "sites": [["Y", "8f", 0, 0.1491, 0.0601], ["Zr", "4c", 0, 0.8039, 0.25], ["Se", "4c", 0, 0.2636, 0.25], ["Se", "8f", 0, 0.0488, 0.6238], ["Se", "8f", 0, 0.3183, 0.5809]], "relaxed_in": "r²SCAN+rVV10", "before_relaxation": {"source": "a calculated one from the Alexandria database", "space_group": "Cmcm", "cell": {"a": 5.518, "b": 13.581, "c": 13.327}, "sites": [["Y", "8f", 0, 0.1492, 0.0594], ["Zr", "4c", 0, 0.806, 0.25], ["Se", "4c", 0, 0.2619, 0.25], ["Se", "8f", 0, 0.0479, 0.6235], ["Se", "8f", 0, 0.3155, 0.5813]]}}, "notes_on_the_results": {"notes": ["Through its 6 Se, Y shares edges with 3 Y and 3 Zr, and corners with 3 Y (Y–Se–Y 117 to 159°) and 1 Zr. Through its 6 Se, Zr shares edges with 6 Y, and corners with 2 Y and 2 Zr (Zr–Se–Zr 158°).", "Another structure of this formula, one built by analogy with a form of Sm₂ZrSe₅, in space group Pnma, lies 109 meV per atom below the crystal. That structure has a formation energy of −1.948 eV per atom and 23.2 Å³ per atom, and is listed with 32 atoms in its primitive cell. On its own mesh of k-points, that structure's gap is 1.2 eV in r²SCAN+rVV10.", "No moments survive from a start with parallel spins.", "The band gap is indirect, from Γ to a point near k = (0.15, 1, 0.08). The least direct gap lies at Γ. Here k is in the reciprocal axes of the conventional cell."], "on_the_method": {"known_error": "On compounds with a large volume per atom in our tests, it missed measured formation enthalpies by 0.06 eV per atom and volumes by 1.7% on average. Its competing phases and elements may have used any of our builds. Put on one zero, their energies agreed within 0.13 meV per atom in nine of ten, but about one magnetic run in fifty ended in another state."}}, "run_times": {"relaxation_and_ground_state": ["The learned potential PET-MAD, first guess at the structure, which DFT may not use (16 atoms): 13 s on 4 vCPUs (AMD EPYC).", "r²SCAN+rVV10 single point (16 atoms, 24 k-points, spin-polarised): 47 s on 4 vCPUs (Intel Xeon).", "r²SCAN+rVV10 single point (16 atoms, 80 k-points): 6 s on 16 vCPUs (Intel Xeon).", "r²SCAN+rVV10 relaxation (16 atoms, 24 k-points, 6 steps): 15 s on 16 vCPUs (Intel Xeon).", "r²SCAN+rVV10 single point with band energies, 2 runs (16 atoms, 24 k-points): 12 s (bands at 18 k-points) and 21 s (bands at 45 k-points) on 16 vCPUs (Intel Xeon).", "r²SCAN+rVV10 single point with band energies, 2 runs (16 atoms, 24 k-points, bands at 10 k-points): 26 to 35 s each on 4 vCPUs (Intel Xeon).", "Together these used 22 vCPU-minutes."]}}